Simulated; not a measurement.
{"property": "binding of a point defect to a dislocation", "host": "Si", "host_structure": "diamond-cubic", "dislocation": "perfect screw dislocation", "burgers_vector": "1/2⟨110⟩, 3.85 Å long", "line": "⟨110⟩", "form": "glide set, reconstructed with a double period, which in r²SCAN lies 0.08 eV/Å above the lowest form found", "defect": "Be in place of Si", "series": ["Substitutes for Si, and its vacancy, at the perfect screw dislocation (glide set) in Si, by defect", "Be in place of Si at the dislocations of Si, by dislocation", "Substitutional Be at the perfect screw dislocation (glide set) in diamond-cubic elements, by host"], "definition": "The defect's energy in the perfect crystal less that at its best place found at the core, each over the same cell without it, so that a positive value means attraction. The defect is defined by the atoms added and removed, and may take any shape. The main value has the Fermi level at the middle of each method's own gap, and on each side the charge that HSE06 makes stable there, among those found. The cores' own bands keep their filling.", "cell": "A periodic cell of 576 atoms, 15.4 Å long along the line, has two straight dislocations of opposite sign. Each lies 19 Å from the nearest other, and the cell was strained to cancel its mean stress, except along the line. They were begun undissociated, and the cell is too small for widely split partials. One dislocation takes the defect.", "method": "Plane-wave PAW DFT in our DFT code, at 0 K, with no vibrations or spin–orbit coupling. Every run has a cutoff of 330 eV (the middle of its fade, and below the program's default for many elements) and Gaussian smearing of 0.01 eV. r²SCAN relaxed the structures, at its own lattice. The values in HSE06 and a dielectric-dependent r²SCAN hybrid (8.5% exact exchange, which is 1/ε∞ in r²SCAN) are single points on those. Each supercell's energy follows our DFT code's search for lower electronic states, magnetic ones included. The reference is a perfect supercell of 576 atoms with the same length along the line. Forces are under 0.02 eV/Å, at the k-point (¼, ¼, ¼). Charged cells have Kumagai and Oba's correction, with r²SCAN's static permittivity (a mean of 11.7), and the two cells are aligned by the potential at the atoms farthest from the cores. A charge counts only where our own test finds its carriers bound to the defect, and not spread through the cell or along a core. A carrier that only a hybrid's own relaxation would trap is missed.", "search": "At the core the learned potential PET-MAD made 63 relaxations, from unlike sites and from random leaps. At each charge of the main search another learned potential relaxed 42 starts. DFT relaxed 23 structures: the lowest of those and some sites picked for their strain or bonding, and at other charges its own lowest and some with a bond opened. The perfect crystal was searched likewise, with 8 in DFT.", "known_errors": "This kind of calculation missed its small check against measurements. In Si, r²SCAN binds neutral O 44% and neutral B 90% more strongly than measured, and neutral Au 53% more weakly, though measurements average over sites. A weaker check of sites, mostly against images of nitride alloys, passed with 9 of 10: in eight cases in GaN, AlN and diamond (four from one experiment) r²SCAN puts the solute on the observed side of the core, as its size alone would, and in GaN it picks the dislocation that gathers more Al, but not the one that gathers more Mg. Binding energies in other hosts, and the charge levels, are unchecked. In 15 repeats, a cell with 1.8 times the atoms changed r²SCAN's binding by 0.025 eV (3%) on average, and by up to 0.08 eV (20%) for a charged dopant in GaAs. In 5, a longer line changed it by 0.016 eV (1%) on average. In 29 random cases, two searches from different seeds, one twice as wide and neither with exchanges of atoms, gave main values within 0.05 eV in 25. For a vacancy and an interstitial in SiC they differed by 0.6 and 0.7 eV (19 and 66%). In 6 cases the energy at some charge differed by over 0.1 eV, so the other charges and the levels are less sure. On 67 bindings in 14 semiconductors, r²SCAN in VASP differed by 0.024 eV (2%) on average, and at most by 0.18 eV (43%), for Cu in InP. That leaves out five in which VASP ended in another spin state, and those in which it gave no value. In 58 tests of r²SCAN, PBEsol and RPBE on small cells, these settings gave forces within 0.5% of those at 600 eV with the default cores.", "charge": {"at_the_core": -1, "in_the_perfect_crystal": -2}, "binding_energy_eV": {"r²SCAN": 0.47, "HSE06": 0.47, "dielectric-dependent r²SCAN hybrid": 0.48}, "agreement": "All find attraction. They span 0.01 eV, or 2% of their mean size.", "by_charge": {"+2": {"r²SCAN at the core": "leaves holes in a band", "r²SCAN in the perfect crystal": "leaves holes in a band"}, "+1": {"r²SCAN at the core": "not calculated", "r²SCAN in the perfect crystal": "4 Si at 2.21–2.27 Å, 1.0 μB"}, "0": {"r²SCAN at the core": "4 Si at 2.22–2.40 Å, 0.0 μB", "r²SCAN in the perfect crystal": "4 Si at 2.19–2.31 Å, 0.0 μB", "binding_eV": {"r²SCAN": 0.76, "HSE06": 1.0}}, "−1": {"r²SCAN at the core": "4 Si at 2.23–2.34 Å, 1.0 μB", "r²SCAN in the perfect crystal": "4 Si at 2.20–2.29 Å, 1.0 μB", "binding_eV": {"r²SCAN": 0.57, "HSE06": 0.64}}, "−2": {"r²SCAN at the core": "4 Si at 2.18–2.42 Å, 0.0 μB", "r²SCAN in the perfect crystal": "4 Si at 2.21 Å, 0.0 μB", "binding_eV": {"r²SCAN": 0.31, "HSE06": 0.3}}}, "charge_levels": {"about": "Transitions between the charges that count, in eV above the perfect crystal's valence edge, so with no shallow, hydrogen-like ones. HSE06 has only the charges that r²SCAN makes stable in or near its gap, at the core or in the crystal. The core's are given only within the window in which the clean core stays neutral, as judged by the clean array's bands and by opening a bond to trap two carriers.", "r²SCAN": {"crystal's_gap": 0.77, "in_the_perfect_crystal": {"0/−1": 0.1, "−1/−2": 0.29}, "window": [0.21, 0.57], "at_the_core": {"0/−1": 0.3, "−1/−2": 0.54}, "binding_eV_with_the_Fermi_level_at_the_window's_ends": [0.66, 0.31]}, "HSE06": {"crystal's_gap": 1.15, "in_the_perfect_crystal": {"0/−1": 0.12, "−1/−2": 0.4}, "window": [0.22, 0.95], "at_the_core": {"0/−1": 0.47, "−1/−2": 0.74}, "binding_eV_with_the_Fermi_level_at_the_window's_ends": [0.9, 0.3]}}, "by_place": {"about": "r²SCAN's binding at each unlike place that it relaxed, with the charge 0 there and in the perfect crystal.", "columns": ["x from the core's middle (Å)", "y", "the clean site's volume (% over the crystal's)", "nearest atoms", "binding (eV)"], "rows": [[1.5, 3.6, 1.9, "4 Si at 2.22–2.40 Å", 0.76], [2.8, 2.6, 1.9, "4 Si at 2.22–2.39 Å", 0.76], [-2.7, -0.3, 4.8, "4 Si at 2.23–2.46 Å", 0.75], [0.7, -2.7, 4.9, "4 Si at 2.22–2.47 Å", 0.74], [0.7, -0.6, 4.7, "4 Si at 2.16–2.47 Å", 0.53], [0.8, -0.6, 4.5, "4 Si at 2.17–2.37 Å", 0.52], [-4.1, 0.3, -3.7, "4 Si at 2.14–2.38 Å", 0.48], [0.9, -0.7, 4.7, "3 Si at 2.15–2.17 Å", 0.43], [-9.4, -9.8, 0.1, "4 Si at 2.21–2.25 Å", 0.2, "between the dislocations"]]}, "structures_in_r²SCAN": {"about": "Of the main states. Atoms are given in Å from the guest, with z along the line, and at the core y normal to {111}. The crystal's nearest neighbours are 2.36 Å apart. A Löwdin charge depends on its basis, and suits only a comparison of the two places.", "clean_core": {"period_ang": 7.7, "in_7.70_ang_of_line": {"rings_of_3_4_5_or_7_atoms": {"5": 4, "7": 8}, "atoms_without_their_four_usual_neighbours": {}}, "shortest_and_longest_bonds_ang": {"Si–Si": [2.29, 2.52]}, "least_and_greatest_bond_angle_deg": [92, 126]}, "at_the_core": {"ang_from_the_core's_middle": 3.8, "clean_site's_Voronoi_volume_percent_over_the_crystal's": 1.9, "clean_site's_neighbours": {"Si": 4}, "electron's_potential_energy_at_the_clean_site_over_the_far_atoms'_eV": -0.13, "nearest_atoms": "4 Si at 2.23–2.34 Å", "ang_off_its_site": 0.14, "host_atoms_that_moved_over_0.3_bonds": 0, "Lowdin_charge_e": 1.34, "moment_added_to_the_cell_muB": 1.0, "guest's_Hirshfeld_moment_muB": 0.11, "charge_correction_eV": 0.06, "atoms": ["Be 0.00 0.00 0.00", "Si 0.04 2.21 0.26", "Si 1.02 -0.83 1.80", "Si -2.03 -0.75 0.89", "Si 1.19 -0.83 -1.84", "Si -3.16 0.00 -1.11", "Si 1.27 -3.16 1.23", "Si -1.04 3.14 -1.58", "Si 0.10 -0.05 -3.73", "Si 3.31 -0.05 1.73", "Si 2.23 3.11 0.04", "Si -2.15 -0.64 -3.20", "Si 0.03 -0.04 3.93", "Si -1.07 3.15 2.20", "Si 3.40 -0.04 -2.09", "Si -2.31 -2.98 1.70", "Si -0.75 -4.10 0.35", "Si -3.25 2.37 -1.25", "Si 1.41 -3.12 -2.47"]}, "in_the_perfect_crystal": {"nearest_atoms": "4 Si at 2.21 Å", "ang_off_its_site": 0.0, "host_atoms_that_moved_over_0.3_bonds": 0, "Lowdin_charge_e": 1.36, "moment_added_to_the_cell_muB": 0.0, "charge_correction_eV": 0.25, "atoms": ["Be 0.00 0.00 0.00", "Si 1.04 -0.74 1.80", "Si 1.04 -0.73 -1.80", "Si 0.00 2.21 0.00", "Si -2.08 -0.74 0.00", "Si 2.17 3.13 0.00", "Si -1.08 3.13 1.88", "Si -2.23 -3.09 0.00", "Si -3.31 -0.02 1.88", "Si 3.28 -0.02 1.93", "Si 3.28 -0.02 -1.93", "Si -3.31 -0.02 -1.88", "Si 1.11 -3.09 -1.93", "Si -1.08 3.13 -1.88", "Si 1.11 -3.09 1.93", "Si 0.03 -0.02 3.81", "Si 0.03 -0.02 -3.81"]}}, "run_times": ["r²SCAN relaxation of the host alone in the dipole's cell, with a search for lower electronic states, in our DFT code (576 atoms): 301 s on 32 vCPUs (AMD EPYC).", "a search of a defect's sites and shapes, with the learned potential PET-MAD, 2 runs (576 atoms): 201 to 292 s each on 16 vCPUs (AMD EPYC).", "r²SCAN relaxation of the defect in the dipole's cell, with a search for lower electronic states, in our DFT code, 23 runs (576 atoms): 26 to 81 s each on one H100.", "relaxations with a learned potential, and not DFT, 9 runs (576 atoms): 3 to 7 s each on one shared H100.", "HSE06 single point of the defect in the dipole's cell, with a search for lower electronic states, in our DFT code, 4 runs (576 atoms): 46 to 51 s each on one H100.", "HSE06 single point of the host alone in the dipole's cell, with a search for lower electronic states, in our DFT code (576 atoms): 44 s on one H200.", "r²SCAN relaxation of carriers that the clean core traps, in the dipole's cell, with a search for lower electronic states, in our DFT code, 2 runs (576 atoms): 362 to 719 s each on 32 vCPUs (AMD EPYC).", "dielectric-dependent r²SCAN hybrid single point of the defect in the dipole's cell, with a search for lower electronic states, in our DFT code (576 atoms): 65 s on one H100.", "dielectric-dependent r²SCAN hybrid single point of the host alone in the dipole's cell, with a search for lower electronic states, in our DFT code (576 atoms): 59 s on one H200.", "r²SCAN relaxation of the host alone in the perfect supercell, with a search for lower electronic states, in our DFT code (576 atoms): 321 s on 32 vCPUs (AMD EPYC).", "r²SCAN relaxation of the defect in the perfect supercell, with a search for lower electronic states, in our DFT code, 8 runs (576 atoms): 27 to 53 s each on one H100.", "HSE06 single point of the defect in the perfect supercell, with a search for lower electronic states, in our DFT code, 4 runs (576 atoms): 49 to 87 s each on one H100.", "HSE06 single point of the host alone in the perfect supercell, with a search for lower electronic states, in our DFT code (576 atoms): 47 s on one H100.", "dielectric-dependent r²SCAN hybrid single point of the defect in the perfect supercell, with a search for lower electronic states, in our DFT code (576 atoms): 65 s on one H100.", "dielectric-dependent r²SCAN hybrid single point of the host alone in the perfect supercell, with a search for lower electronic states, in our DFT code (576 atoms): 56 s on one H200."]}